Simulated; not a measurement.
{"formula": "Cs3Sb2Cl9", "space_group": "P-3m1", "property": "dielectric response", "method": {"name": "r²SCAN perturbation theory for the field, and r²SCAN+rVV10 finite displacements for the vibrations, at 0 K", "program": "dft", "known_error": "In our tests against measurements, in r²SCAN, electronic permittivities of main-group and closed-shell compounds were typically 4% too high (65 crystals), and static ones under 20 were 4% off (85, mostly measured at room temperature)."}, "notes": ["The indices and the reflectance, at normal incidence, hold well below the gap and above the vibrations, and the polarisability is by Clausius and Mossotti's relation. A single permittivity is a mean over directions, and the single index and the reflectance follow from the mean electronic permittivity. The principal indices are listed lowest first, and the birefringence is their spread.", "Tensors have x along a and y in the plane of a and b, and a Born tensor is that of the atom at its site's listed position, with a row for each direction of the field. An element's sites are numbered in the structure's order.", "The listed frequencies are harmonic, at Γ and transverse, with each degenerate set given once. Stability away from Γ wasn't calculated.", "The values leave out spin–orbit coupling.", "The remaining notes are on the crystal's structure and ground state.", "The gap of a halide in r²SCAN+rVV10 is typically 25 to 35% too narrow, by our tests.", "With spin–orbit coupling a gap in r²SCAN+rVV10 is usually too narrow, so it needn't be nearer the real one than the gap without."], "values": {"static_permittivity": 10.7, "electronic_permittivity": 3.58, "ionic_permittivity": 7.16, "refractive_index": 1.89, "principal_refractive_indices": [1.882, 1.896, 1.896], "birefringence": 0.014, "reflectance_below_the_gap": 0.095, "electronic_polarisability_Å3_per_formula_unit": 49.6, "static_permittivity_tensor": [[11.4, 0, 0], [0, 11.4, 0], [0, 0, 9.47]], "electronic_permittivity_tensor": [[3.59, 0, 0], [0, 3.59, 0], [0, 0, 3.54]], "born_charges_e": [{"site": "Cs1", "mean": 1.28, "tensor": [[1.46, 0, 0], [0, 1.46, 0], [0, 0, 0.91]]}, {"site": "Cs2", "mean": 1.32, "tensor": [[1.22, 0, 0], [0, 1.22, 0], [0, 0, 1.51]]}, {"site": "Sb", "mean": 4.41, "tensor": [[4.38, 0, 0], [0, 4.38, 0], [0, 0, 4.47]]}, {"site": "Cl1", "mean": -1.61, "tensor": [[-0.65, 0, 0], [0, -2.59, -1.75], [0, -1.08, -1.6]]}, {"site": "Cl2", "mean": -1.32, "tensor": [[-1.65, 0.6, -0.81], [0.6, -0.95, 0.47], [-0.9, 0.52, -1.35]]}], "infrared_active_frequencies_cm-1": [35, 36, 51, 54, 58, 82, 96, 106, 118, 127, 167, 194, 257, 278], "permittivity_that_each_adds": [0.02, 0.84, 0.05, 1.53, 0.86, 0.08, 0.02, 0.1, 0.06, 0.0, 2.37, 0.95, 0.25, 0.04], "other_optical_frequencies_cm-1": [41, 43, 47, 55, 63, 83, 93, 103, 124, 143, 248, 300], "highest_polar_longitudinal_frequency_cm-1": 292}, "measured": ["Measured on Cs3Sb2Cl9 (orthorhombic beta phase, Pnma): highest zone-centre phonon 315 cm⁻¹ (single crystal, 300 K, Raman spectroscopy)."], "structure": {"cell": {"a": 7.497, "c": 9.232}, "sites": [["Cs", "1a", 0, 0, 0], ["Cs", "2d", "1/3", "2/3", 0.3311], ["Sb", "2d", "1/3", "2/3", 0.8094], ["Cl", "3e", 0.5, 0, 0], ["Cl", "6i", 0.1714, 0.8286, 0.6611]], "relaxed_in": "r²SCAN+rVV10", "starting_structure": "a measured one from the Crystallography Open Database"}, "ground_state": {"method": "r²SCAN+rVV10", "program": "dft", "energy_above_hull_meV_per_atom": 0, "magnetic_order": "none"}, "notes_on_the_results": {"notes": ["Of the 7.16 that the ions add to the mean permittivity, 2.37 comes from the vibration at 167 cm⁻¹ (kinetic energy 70% Cl and 30% Sb), 1.53 from that at 54 cm⁻¹ (56% Cs, 24% Sb and 20% Cl) and 0.95 from that at 194 cm⁻¹ (67% Cl and 32% Sb). The lowest vibration that adds 0.1 or more is at 36 cm⁻¹ (58% Cl and 42% Cs), and adds 0.84. The polar vibrations' mean frequency, weighted by what each adds and taken over inverse squares, is 67 cm⁻¹.", "The lowest optical vibration's kinetic energy is 91% Cs, and the highest one's 80% Cl and 20% Sb.", "The structure's symmetry forbids piezoelectricity.", "The remaining notes are on the crystal's structure and ground state.", "The crystal's relaxation began in space group P321 with 14 atoms in the primitive cell, and ended within 0.03 Å of the higher symmetry of space group P-3m1."]}, "run_times": {"this_property": ["r²SCAN+rVV10 finite-difference Γ-point phonons with their ground state (14 atoms, 36 k-points): 2.0 min on 16 vCPUs (Intel Xeon).", "r²SCAN DFPT permittivity and Born charges with their ground state (14 atoms, 36 k-points, further k-points of its own for the field's response): 32 s on 16 vCPUs (AMD EPYC).", "Together these used 40 vCPU-minutes."]}}